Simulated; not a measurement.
{"material": "amorphous GaLuO₃ on 4H-SiC", "family": "amorphous insulators on GaN and silicon carbide", "design": {"channel": "4H-SiC", "host": "Ga", "guest": "Lu", "share": 0.5, "nitrogen": 0}, "what": "one periodic stack of amorphous GaLuO₃ and 4H-SiC(0001), with two interfaces", "formula": "Ga21Lu21C120H24O75Si120", "method": "Quenched from the melt with the learned potential PET-MAD, and partly relaxed in r²SCAN with the channel's inner planes held. The barriers use this stack's line-up, HSE06 edges for the channel, and dielectric-dependent PBE0 edges for the vibrating glass. The channel is two mirrored halves, whose backs are capped with hydrogen and face each other across a gap.", "check_against_measurements": {"summary": "Barriers for holes were compared with 18 photoemission values from three groups, mostly of simple oxides on GaN. A change of insulator within one group's values was 0.63 eV off, against 1.03 eV for predicting no change, but among the metal oxides alone it was hardly better than predicting no change. Barriers for electrons failed the same check (1.6 eV off, no better than no change), and oxynitrides, the interface's own dipole and the other properties are unchecked.", "properties": {"barrier for holes": {"bar": "missed, with an error in a change of 0.63 eV, where 0.5 was allowed and predicting no change gives 1.03", "least_change_taken_as_resolved": "0.65 eV"}}, "failed": {"barrier for electrons": "an error in a change of 1.63 eV, against a bar of 0.50 and 1.60 for predicting no change"}}, "known_limit": "Against 12 measured cases on GaN and SiC, ten of this method's conduction edges were within about 0.8 eV, as often high as low. MgO's was about 3 eV too low, and that of an oxide of Al and Ti 1.5 eV too high. So a change in the barrier for electrons between insulators was no better than predicting none.", "caveats": ["By our own rule, a cell is partly crystallised if its cations' strongest Bragg peak is over half a perfect crystal's. Glassy ones have 0.15 to 0.4 of it, and some lie between.", "The hybrid's gaps of these glasses can miss those of real films by about 2 eV either way. Silica's is 9.9 eV against a measured 8.9 (Afanas'ev and Stesmans, 2000), and MgO's barriers on GaN are 2.3 eV for holes and 0.1 for electrons, against a measured 1.2 and 2.8 (Supardan and colleagues, 2019)."], "quench_ps": 13.8, "partly_crystallised": false, "strongest_bragg_peak_of_the_cations": 0.257, "barriers_ev": {"electrons": -0.451, "holes": 2.538}, "r2scan_gap_at_one_k_point_ev": 1.616, "largest_force_left_ev_angstrom": 0.085, "structure_from_learned_potential": {"lattice_angstrom": [[9.228, 5.328, 0.0], [-9.228, 5.328, 0.0], [0.0, 0.0, 45.683]], "sites_fractional": [["Si", 0.9968, 0.5034, 0.6003], ["Si", 0.1632, 0.8373, 0.5996], ["Si", 0.9979, 0.0071, 0.5993], ["Si", 0.1651, 0.3363, 0.5998], ["Si", 0.3307, 0.6692, 0.6012], ["Si", 0.3308, 0.1746, 0.6003], ["Si", 0.501, 0.508, 0.6008], ["Si", 0.6652, 0.8378, 0.5997], ["Si", 0.4887, 0.0008, 0.5993], ["Si", 0.6614, 0.3325, 0.5989], ["Si", 0.8316, 0.6691, 0.5989], ["Si", 0.8279, 0.1678, 0.5991], ["C", 0.164, 0.6691, 0.5867], ["C", 0.3268, 0.0048, 0.5856], ["C", 0.1646, 0.1707, 0.5856], ["C", 0.3327, 0.5038, 0.5868], ["C", 0.4963, 0.8355, 0.5866], ["C", 0.4981, 0.3391, 0.5864], ["C", 0.6661, 0.671, 0.5862], ["C", 0.8308, 0.0031, 0.5856], ["C", 0.6605, 0.1657, 0.5858], ["C", 0.8307, 0.5012, 0.5859], ["C", 0.9968, 0.8373, 0.5863], ["C", 0.9971, 0.3366, 0.5868], ["Si", 0.1663, 0.6669, 0.5451], ["Si", 0.3321, 0.001, 0.5446], ["Si", 0.1665, 0.1673, 0.5446], ["Si", 0.3334, 0.5007, 0.5451], ["Si", 0.4991, 0.8335, 0.545], ["Si", 0.4994, 0.3345, 0.5449], ["Si", 0.6663, 0.6672, 0.5447], ["Si", 0.8328, 0.0004, 0.5445], ["Si", 0.6654, 0.1661, 0.5446], ["Si", 0.8331, 0.5001, 0.5446], ["Si", 0.9996, 0.8342, 0.5447], ["Si", 0.9997, 0.3342, 0.545], ["C", 0.1667, 0.5, 0.5311], ["C", 0.3333, 0.8333, 0.5311], ["C", 0.1667, 1.0, 0.5311], ["C", 0.3333, 0.3333, 0.5311], ["C", 0.5, 0.6667, 0.5311], ["C", 0.5, 0.1667, 0.5311], ["C", 0.6667, 0.5, 0.5311], ["C", 0.8333, 0.8333, 0.5311], ["C", 0.6667, 1.0, 0.5311], ["C", 0.8333, 0.3333, 0.5311], ["C", 0.0, 0.6667, 0.5311], ["C", 0.0, 0.1667, 0.5311], ["Si", 0.1667, 0.5, 0.4896], ["Si", 0.3333, 0.8333, 0.4896], ["Si", 0.1667, 1.0, 0.4896], ["Si", 0.3333, 0.3333, 0.4896], ["Si", 0.5, 0.6667, 0.4896], ["Si", 0.5, 0.1667, 0.4896], ["Si", 0.6667, 0.5, 0.4896], ["Si", 0.8333, 0.8333, 0.4896], ["Si", 0.6667, 1.0, 0.4896], ["Si", 0.8333, 0.3333, 0.4896], ["Si", 0.0, 0.6667, 0.4896], ["Si", 0.0, 0.1667, 0.4896], ["C", 0.1667, 0.6667, 0.4758], ["C", 0.3333, 0.0, 0.4758], ["C", 0.1667, 0.1667, 0.4758], ["C", 0.3333, 0.5, 0.4758], ["C", 0.5, 0.8333, 0.4758], ["C", 0.5, 0.3333, 0.4758], ["C", 0.6667, 0.6667, 0.4758], ["C", 0.8333, 0.0, 0.4758], ["C", 0.6667, 0.1667, 0.4758], ["C", 0.8333, 0.5, 0.4758], ["C", 0.0, 0.8333, 0.4758], ["C", 0.0, 0.3333, 0.4758], ["Si", 0.1667, 0.6667, 0.4345], ["Si", 0.3333, 0.0, 0.4345], ["Si", 0.1667, 0.1667, 0.4345], ["Si", 0.3333, 0.5, 0.4345], ["Si", 0.5, 0.8333, 0.4345], ["Si", 0.5, 0.3333, 0.4345], ["Si", 0.6667, 0.6667, 0.4345], ["Si", 0.8333, 0.0, 0.4345], ["Si", 0.6667, 0.1667, 0.4345], ["Si", 0.8333, 0.5, 0.4345], ["Si", 0.0, 0.8333, 0.4345], ["Si", 0.0, 0.3333, 0.4345], ["C", 1.0, 0.5, 0.4209], ["C", 0.1667, 0.8333, 0.4209], ["C", 0.0, 0.0, 0.4209], ["C", 0.1667, 0.3333, 0.4209], ["C", 0.3333, 0.6667, 0.4209], ["C", 0.3333, 0.1667, 0.4209], ["C", 0.5, 0.5, 0.4209], ["C", 0.6667, 0.8333, 0.4209], ["C", 0.5, 1.0, 0.4209], ["C", 0.6667, 0.3333, 0.4209], ["C", 0.8333, 0.6667, 0.4209], ["C", 0.8333, 0.1667, 0.4209], ["Si", 1.0, 0.5, 0.3794], ["Si", 0.1667, 0.8333, 0.3794], ["Si", 0.0, 0.0, 0.3794], ["Si", 0.1667, 0.3333, 0.3794], ["Si", 0.3333, 0.6667, 0.3794], ["Si", 0.3333, 0.1667, 0.3794], ["Si", 0.5, 0.5, 0.3794], ["Si", 0.6667, 0.8333, 0.3794], ["Si", 0.5, 1.0, 0.3794], ["Si", 0.6667, 0.3333, 0.3794], ["Si", 0.8333, 0.6667, 0.3794], ["Si", 0.8333, 0.1667, 0.3794], ["C", 0.1667, 0.6667, 0.3656], ["C", 0.3333, 0.0, 0.3656], ["C", 0.1667, 0.1667, 0.3656], ["C", 0.3333, 0.5, 0.3656], ["C", 0.5, 0.8333, 0.3656], ["C", 0.5, 0.3333, 0.3656], ["C", 0.6667, 0.6667, 0.3656], ["C", 0.8333, 0.0, 0.3656], ["C", 0.6667, 0.1667, 0.3656], ["C", 0.8333, 0.5, 0.3656], ["C", 0.0, 0.8333, 0.3656], ["C", 0.0, 0.3333, 0.3656], ["H", 0.1667, 0.6667, 0.3422], ["H", 0.3333, 0.0, 0.3422], ["H", 0.1667, 0.1667, 0.3422], ["H", 0.3333, 0.5, 0.3422], ["H", 0.5, 0.8333, 0.3422], ["H", 0.5, 0.3333, 0.3422], ["H", 0.6667, 0.6667, 0.3422], ["H", 0.8333, 0.0, 0.3422], ["H", 0.6667, 0.1667, 0.3422], ["H", 0.8333, 0.5, 0.3422], ["H", 0.0, 0.8333, 0.3422], ["H", 0.0, 0.3333, 0.3422], ["Si", 0.0025, 0.4991, 0.9985], ["Si", 0.1681, 0.8357, 0.9989], ["Si", 0.0027, 0.0025, 0.0005], ["Si", 0.171, 0.3356, 0.9981], ["Si", 0.3342, 0.6653, 0.0011], ["Si", 0.3331, 0.1655, 0.9995], ["Si", 0.5044, 0.5013, 0.001], ["Si", 0.6683, 0.8394, 0.0005], ["Si", 0.4997, 0.0027, 0.9993], ["Si", 0.674, 0.3341, 0.9986], ["Si", 0.8385, 0.6681, 0.0002], ["Si", 0.8334, 0.1671, 0.0005], ["C", 0.1674, 0.6677, 0.0128], ["C", 0.3334, 0.0013, 0.0138], ["C", 0.17, 0.1701, 0.0135], ["C", 0.3361, 0.4996, 0.014], ["C", 0.4998, 0.835, 0.0138], ["C", 0.5037, 0.3326, 0.0123], ["C", 0.6691, 0.6698, 0.0135], ["C", 0.8357, 0.0023, 0.014], ["C", 0.6676, 0.1676, 0.0138], ["C", 0.8363, 0.4996, 0.0135], ["C", 0.003, 0.8355, 0.0141], ["C", 0.0033, 0.3333, 0.013], ["Si", 0.1663, 0.667, 0.0546], ["Si", 0.333, 0.0002, 0.0549], ["Si", 0.1674, 0.1675, 0.0548], ["Si", 0.3335, 0.4996, 0.0552], ["Si", 0.4998, 0.8338, 0.055], ["Si", 0.5008, 0.3327, 0.0546], ["Si", 0.667, 0.6674, 0.055], ["Si", 0.8338, 0.0005, 0.0552], ["Si", 0.6667, 0.1671, 0.055], ["Si", 0.8339, 0.4995, 0.0547], ["Si", 0.0008, 0.8337, 0.055], ["Si", 0.0008, 0.3334, 0.0546], ["C", 0.1667, 0.5, 0.0688], ["C", 0.3333, 0.8333, 0.0688], ["C", 0.1667, 1.0, 0.0688], ["C", 0.3333, 0.3333, 0.0688], ["C", 0.5, 0.6667, 0.0688], ["C", 0.5, 0.1667, 0.0688], ["C", 0.6667, 0.5, 0.0688], ["C", 0.8333, 0.8333, 0.0688], ["C", 0.6667, 1.0, 0.0688], ["C", 0.8333, 0.3333, 0.0688], ["C", 0.0, 0.6667, 0.0688], ["C", 0.0, 0.1667, 0.0688], ["Si", 0.1667, 0.5, 0.1102], ["Si", 0.3333, 0.8333, 0.1102], ["Si", 0.1667, 1.0, 0.1102], ["Si", 0.3333, 0.3333, 0.1102], ["Si", 0.5, 0.6667, 0.1102], ["Si", 0.5, 0.1667, 0.1102], ["Si", 0.6667, 0.5, 0.1102], ["Si", 0.8333, 0.8333, 0.1102], ["Si", 0.6667, 1.0, 0.1102], ["Si", 0.8333, 0.3333, 0.1102], ["Si", 0.0, 0.6667, 0.1102], ["Si", 0.0, 0.1667, 0.1102], ["C", 0.1667, 0.6667, 0.124], ["C", 0.3333, 0.0, 0.124], ["C", 0.1667, 0.1667, 0.124], ["C", 0.3333, 0.5, 0.124], ["C", 0.5, 0.8333, 0.124], ["C", 0.5, 0.3333, 0.124], ["C", 0.6667, 0.6667, 0.124], ["C", 0.8333, 0.0, 0.124], ["C", 0.6667, 0.1667, 0.124], ["C", 0.8333, 0.5, 0.124], ["C", 0.0, 0.8333, 0.124], ["C", 0.0, 0.3333, 0.124], ["Si", 0.1667, 0.6667, 0.1654], ["Si", 0.3333, 0.0, 0.1654], ["Si", 0.1667, 0.1667, 0.1654], ["Si", 0.3333, 0.5, 0.1654], ["Si", 0.5, 0.8333, 0.1654], ["Si", 0.5, 0.3333, 0.1654], ["Si", 0.6667, 0.6667, 0.1654], ["Si", 0.8333, 0.0, 0.1654], ["Si", 0.6667, 0.1667, 0.1654], ["Si", 0.8333, 0.5, 0.1654], ["Si", 0.0, 0.8333, 0.1654], ["Si", 0.0, 0.3333, 0.1654], ["C", 1.0, 0.5, 0.179], ["C", 0.1667, 0.8333, 0.179], ["C", 0.0, 0.0, 0.179], ["C", 0.1667, 0.3333, 0.179], ["C", 0.3333, 0.6667, 0.179], ["C", 0.3333, 0.1667, 0.179], ["C", 0.5, 0.5, 0.179], ["C", 0.6667, 0.8333, 0.179], ["C", 0.5, 1.0, 0.179], ["C", 0.6667, 0.3333, 0.179], ["C", 0.8333, 0.6667, 0.179], ["C", 0.8333, 0.1667, 0.179], ["Si", 1.0, 0.5, 0.2205], ["Si", 0.1667, 0.8333, 0.2205], ["Si", 0.0, 0.0, 0.2205], ["Si", 0.1667, 0.3333, 0.2205], ["Si", 0.3333, 0.6667, 0.2205], ["Si", 0.3333, 0.1667, 0.2205], ["Si", 0.5, 0.5, 0.2205], ["Si", 0.6667, 0.8333, 0.2205], ["Si", 0.5, 1.0, 0.2205], ["Si", 0.6667, 0.3333, 0.2205], ["Si", 0.8333, 0.6667, 0.2205], ["Si", 0.8333, 0.1667, 0.2205], ["C", 0.1667, 0.6667, 0.2343], ["C", 0.3333, 0.0, 0.2343], ["C", 0.1667, 0.1667, 0.2343], ["C", 0.3333, 0.5, 0.2343], ["C", 0.5, 0.8333, 0.2343], ["C", 0.5, 0.3333, 0.2343], ["C", 0.6667, 0.6667, 0.2343], ["C", 0.8333, 0.0, 0.2343], ["C", 0.6667, 0.1667, 0.2343], ["C", 0.8333, 0.5, 0.2343], ["C", 0.0, 0.8333, 0.2343], ["C", 0.0, 0.3333, 0.2343], ["H", 0.1667, 0.6667, 0.2577], ["H", 0.3333, 0.0, 0.2577], ["H", 0.1667, 0.1667, 0.2577], ["H", 0.3333, 0.5, 0.2577], ["H", 0.5, 0.8333, 0.2577], ["H", 0.5, 0.3333, 0.2577], ["H", 0.6667, 0.6667, 0.2577], ["H", 0.8333, 0.0, 0.2577], ["H", 0.6667, 0.1667, 0.2577], ["H", 0.8333, 0.5, 0.2577], ["H", 0.0, 0.8333, 0.2577], ["H", 0.0, 0.3333, 0.2577], ["O", 0.9861, 0.393, 0.7979], ["O", 0.52, 0.6084, 0.7632], ["Ga", 0.8029, 0.0395, 0.934], ["O", 0.1551, 0.4902, 0.8746], ["Lu", 0.423, 0.831, 0.9353], ["O", 0.2791, 0.1941, 0.6958], ["O", 0.5573, 0.8315, 0.6866], ["Ga", 0.3015, 0.6222, 0.8506], ["O", 0.6643, 0.3306, 0.6345], ["O", 0.6434, 0.3932, 0.7457], ["Lu", 0.8977, 0.0373, 0.8273], ["O", 0.9853, 0.0257, 0.6956], ["O", 0.9197, 0.2261, 0.9151], ["O", 0.1437, 0.8581, 0.6873], ["Lu", 0.6368, 0.8325, 0.7814], ["O", 0.5364, 0.1256, 0.6904], ["O", 0.8049, 0.0654, 0.7853], ["Lu", 0.9599, 0.8155, 0.7783], ["O", 0.1911, 0.3502, 0.9621], ["Ga", 0.1355, 0.1003, 0.7242], ["Ga", 0.9298, 0.2348, 0.7698], ["O", 0.8619, 0.9112, 0.9187], ["O", 0.6266, 0.9631, 0.913], ["Lu", 0.2393, 0.1618, 0.8242], ["Lu", 0.615, 0.4167, 0.7898], ["O", 0.804, 0.1397, 0.6949], ["Ga", 0.7079, 0.4278, 0.8834], ["O", 0.4871, 0.6614, 0.9198], ["O", 0.3344, 0.1935, 0.636], ["Lu", 0.9642, 0.8537, 0.6651], ["O", 0.5273, 0.9837, 0.8592], ["O", 0.8408, 0.6687, 0.9653], ["O", 0.9472, 0.677, 0.7394], ["O", 0.8072, 0.1754, 0.839], ["Ga", 0.6133, 0.0805, 0.8249], ["O", 0.0027, 0.4889, 0.9632], ["O", 0.6241, 0.5231, 0.8559], ["Ga", 0.3548, 0.4857, 0.7823], ["O", 0.2122, 0.728, 0.843], ["O", 0.6517, 0.2612, 0.8106], ["Lu", 0.3386, 0.0577, 0.6694], ["O", 0.8351, 0.6621, 0.6354], ["O", 0.9508, 0.7713, 0.8661], ["O", 0.5775, 0.8839, 0.7418], ["Ga", 0.3057, 0.8652, 0.8139], ["O", 0.0801, 0.2202, 0.7461], ["Ga", 0.8679, 0.3483, 0.9396], ["O", 0.473, 0.5567, 0.6953], ["O", 0.3239, 0.6674, 0.6371], ["Lu", 0.7353, 0.6054, 0.7248], ["O", 0.6677, 0.8421, 0.6355], ["Lu", 0.7144, 0.2836, 0.7158], ["Lu", 0.4193, 0.6918, 0.7236], ["Ga", 0.97, 0.9361, 0.8854], ["O", 0.0114, 0.0123, 0.965], ["O", 0.1599, 0.0181, 0.9053], ["O", 0.1639, 0.3309, 0.6354], ["Lu", 0.63, 0.0287, 0.6634], ["O", 0.3199, 0.0265, 0.8336], ["O", 0.3802, 0.3426, 0.7973], ["Ga", 0.1004, 0.3888, 0.7268], ["O", 0.4917, 0.0028, 0.9642], ["O", 0.1712, 0.7567, 0.7839], ["O", 0.4644, 0.0009, 0.6346], ["Ga", 0.7946, 0.6739, 0.8382], ["O", 0.7981, 0.817, 0.75], ["O", 0.4943, 0.918, 0.8023], ["O", 0.3411, 0.3898, 0.9076], ["O", 0.794, 0.9174, 0.8652], ["Ga", 0.5873, 0.6945, 0.665], ["O", 0.4888, 0.692, 0.8627], ["Ga", 0.1427, 0.5735, 0.7883], ["O", 0.0647, 0.03, 0.8009], ["Lu", 0.7128, 0.7103, 0.939], ["O", 0.9177, 0.3441, 0.7398], ["O", 0.6819, 0.3312, 0.9619], ["O", 0.5082, 0.526, 0.6371], ["Lu", 0.987, 0.1903, 0.6657], ["O", 0.8598, 0.4876, 0.8533], ["Ga", 0.8063, 0.4873, 0.6523], ["O", 0.1445, 0.3959, 0.6888], ["Ga", 0.1521, 0.9935, 0.9457], ["O", 0.2273, 0.5168, 0.7561], ["Ga", 0.5078, 0.5527, 0.8875], ["O", 0.1727, 0.8484, 0.963], ["O", 0.9874, 0.5112, 0.6375], ["Ga", 0.6187, 0.8921, 0.8762], ["O", 0.2256, 0.6967, 0.7119], ["Lu", 0.3337, 0.3766, 0.6683], ["O", 0.8159, 0.5977, 0.8017], ["O", 0.1575, 0.8367, 0.6355], ["Ga", 0.845, 0.3563, 0.8269], ["Ga", 0.1314, 0.7952, 0.7265], ["O", 0.7907, 0.4795, 0.6912], ["O", 0.0864, 0.14, 0.8591], ["Lu", 0.5081, 0.3172, 0.9356], ["Lu", 0.7631, 0.933, 0.7152], ["O", 0.7603, 0.7505, 0.6877], ["O", 0.2732, 0.8155, 0.902], ["O", 0.8227, 0.1679, 0.9645], ["O", 0.1504, 0.9623, 0.7453], ["Lu", 0.1731, 0.6736, 0.6648], ["O", 0.8677, 0.4644, 0.9085], ["O", 0.3334, 0.6524, 0.9651], ["O", 0.5368, 0.2431, 0.8932], ["O", 0.7843, 0.8128, 0.8128], ["Lu", 0.1151, 0.2936, 0.8936], ["Lu", 0.3676, 0.02, 0.8806], ["O", 0.3262, 0.1598, 0.9625], ["O", 0.2908, 0.5662, 0.8108], ["O", 0.8223, 0.1613, 0.6349], ["O", 0.6412, 0.5228, 0.9107], ["Lu", 0.0564, 0.6371, 0.8827], ["Ga", 0.3515, 0.5049, 0.9443], ["O", 0.6719, 0.8556, 0.9647], ["O", 0.9971, 0.0181, 0.6353], ["O", 0.5072, 0.4988, 0.9641]]}, "structure_after_r2scan": {"lattice_angstrom": [[9.228, 5.328, 0.0], [-9.228, 5.328, 0.0], [0.0, 0.0, 45.683]], "sites_fractional": [["Si", 0.0002, 0.5008, 0.5997], ["Si", 0.1656, 0.8342, 0.5994], ["Si", 0.9999, 0.0037, 0.5991], ["Si", 0.1683, 0.3341, 0.5998], ["Si", 0.3347, 0.6674, 0.6008], ["Si", 0.3332, 0.1713, 0.6004], ["Si", 0.5034, 0.5049, 0.6004], ["Si", 0.6682, 0.8345, 0.5996], ["Si", 0.4931, 0.9988, 0.5992], ["Si", 0.6632, 0.3303, 0.5991], ["Si", 0.8335, 0.666, 0.5988], ["Si", 0.8312, 0.166, 0.5994], ["C", 0.167, 0.6671, 0.5865], ["C", 0.3299, 0.0023, 0.586], ["C", 0.1668, 0.1681, 0.5858], ["C", 0.3349, 0.5015, 0.5867], ["C", 0.4999, 0.8341, 0.5865], ["C", 0.4998, 0.3362, 0.5864], ["C", 0.6684, 0.6683, 0.586], ["C", 0.833, 0.0011, 0.5857], ["C", 0.6637, 0.1646, 0.586], ["C", 0.8329, 0.4988, 0.586], ["C", 0.9989, 0.8346, 0.5863], ["C", 0.0, 0.3343, 0.5868], ["Si", 0.1668, 0.6665, 0.5449], ["Si", 0.3325, 0.0006, 0.5447], ["Si", 0.1669, 0.1668, 0.5447], ["Si", 0.3337, 0.5002, 0.5451], ["Si", 0.4999, 0.8333, 0.545], ["Si", 0.4996, 0.3338, 0.5449], ["Si", 0.6668, 0.6668, 0.5447], ["Si", 0.8331, 0.0001, 0.5446], ["Si", 0.666, 0.1659, 0.5447], ["Si", 0.8333, 0.4996, 0.5446], ["Si", 0.9998, 0.8337, 0.5447], ["Si", 0.0001, 0.3336, 0.545], ["C", 0.1667, 0.5, 0.5311], ["C", 0.3333, 0.8333, 0.5311], ["C", 0.1667, 1.0, 0.5311], ["C", 0.3333, 0.3333, 0.5311], ["C", 0.5, 0.6667, 0.5311], ["C", 0.5, 0.1667, 0.5311], ["C", 0.6667, 0.5, 0.5311], ["C", 0.8333, 0.8333, 0.5311], ["C", 0.6667, 1.0, 0.5311], ["C", 0.8333, 0.3333, 0.5311], ["C", 0.0, 0.6667, 0.5311], ["C", 0.0, 0.1667, 0.5311], ["Si", 0.1667, 0.5, 0.4896], ["Si", 0.3333, 0.8333, 0.4896], ["Si", 0.1667, 1.0, 0.4896], ["Si", 0.3333, 0.3333, 0.4896], ["Si", 0.5, 0.6667, 0.4896], ["Si", 0.5, 0.1667, 0.4896], ["Si", 0.6667, 0.5, 0.4896], ["Si", 0.8333, 0.8333, 0.4896], ["Si", 0.6667, 1.0, 0.4896], ["Si", 0.8333, 0.3333, 0.4896], ["Si", 0.0, 0.6667, 0.4896], ["Si", 0.0, 0.1667, 0.4896], ["C", 0.1667, 0.6667, 0.4758], ["C", 0.3333, 0.0, 0.4758], ["C", 0.1667, 0.1667, 0.4758], ["C", 0.3333, 0.5, 0.4758], ["C", 0.5, 0.8333, 0.4758], ["C", 0.5, 0.3333, 0.4758], ["C", 0.6667, 0.6667, 0.4758], ["C", 0.8333, 0.0, 0.4758], ["C", 0.6667, 0.1667, 0.4758], ["C", 0.8333, 0.5, 0.4758], ["C", 0.0, 0.8333, 0.4758], ["C", 0.0, 0.3333, 0.4758], ["Si", 0.1667, 0.6667, 0.4345], ["Si", 0.3333, 0.0, 0.4345], ["Si", 0.1667, 0.1667, 0.4345], ["Si", 0.3333, 0.5, 0.4345], ["Si", 0.5, 0.8333, 0.4345], ["Si", 0.5, 0.3333, 0.4345], ["Si", 0.6667, 0.6667, 0.4345], ["Si", 0.8333, 0.0, 0.4345], ["Si", 0.6667, 0.1667, 0.4345], ["Si", 0.8333, 0.5, 0.4345], ["Si", 0.0, 0.8333, 0.4345], ["Si", 0.0, 0.3333, 0.4345], ["C", 1.0, 0.5, 0.4209], ["C", 0.1667, 0.8333, 0.4209], ["C", 0.0, 0.0, 0.4209], ["C", 0.1667, 0.3333, 0.4209], ["C", 0.3333, 0.6667, 0.4209], ["C", 0.3333, 0.1667, 0.4209], ["C", 0.5, 0.5, 0.4209], ["C", 0.6667, 0.8333, 0.4209], ["C", 0.5, 1.0, 0.4209], ["C", 0.6667, 0.3333, 0.4209], ["C", 0.8333, 0.6667, 0.4209], ["C", 0.8333, 0.1667, 0.4209], ["Si", 1.0, 0.5, 0.3794], ["Si", 0.1667, 0.8333, 0.3794], ["Si", 0.0, 0.0, 0.3794], ["Si", 0.1667, 0.3333, 0.3794], ["Si", 0.3333, 0.6667, 0.3794], ["Si", 0.3333, 0.1667, 0.3794], ["Si", 0.5, 0.5, 0.3794], ["Si", 0.6667, 0.8333, 0.3794], ["Si", 0.5, 1.0, 0.3794], ["Si", 0.6667, 0.3333, 0.3794], ["Si", 0.8333, 0.6667, 0.3794], ["Si", 0.8333, 0.1667, 0.3794], ["C", 0.1667, 0.6667, 0.3656], ["C", 0.3333, 0.0, 0.3656], ["C", 0.1667, 0.1667, 0.3656], ["C", 0.3333, 0.5, 0.3656], ["C", 0.5, 0.8333, 0.3656], ["C", 0.5, 0.3333, 0.3656], ["C", 0.6667, 0.6667, 0.3656], ["C", 0.8333, 0.0, 0.3656], ["C", 0.6667, 0.1667, 0.3656], ["C", 0.8333, 0.5, 0.3656], ["C", 0.0, 0.8333, 0.3656], ["C", 0.0, 0.3333, 0.3656], ["H", 0.1667, 0.6667, 0.3422], ["H", 0.3333, 0.0, 0.3422], ["H", 0.1667, 0.1667, 0.3422], ["H", 0.3333, 0.5, 0.3422], ["H", 0.5, 0.8333, 0.3422], ["H", 0.5, 0.3333, 0.3422], ["H", 0.6667, 0.6667, 0.3422], ["H", 0.8333, 0.0, 0.3422], ["H", 0.6667, 0.1667, 0.3422], ["H", 0.8333, 0.5, 0.3422], ["H", 0.0, 0.8333, 0.3422], ["H", 0.0, 0.3333, 0.3422], ["Si", 0.0001, 0.4956, 0.9986], ["Si", 0.1659, 0.8352, 0.9989], ["Si", 0.9969, 0.0002, 0.001], ["Si", 0.1687, 0.3331, 0.9986], ["Si", 0.3321, 0.6621, 0.0008], ["Si", 0.3311, 0.1633, 0.0002], ["Si", 0.5001, 0.4948, 0.0019], ["Si", 0.6658, 0.8368, 0.0007], ["Si", 0.498, 0.0004, 0.9993], ["Si", 0.6697, 0.3323, 0.9998], ["Si", 0.8414, 0.6655, 0.0011], ["Si", 0.8308, 0.1657, 0.0004], ["C", 0.1656, 0.6662, 0.0122], ["C", 0.3324, 0.9993, 0.0138], ["C", 0.1664, 0.1666, 0.0134], ["C", 0.3338, 0.4972, 0.0142], ["C", 0.4977, 0.8322, 0.0137], ["C", 0.4999, 0.3292, 0.0138], ["C", 0.668, 0.6666, 0.0128], ["C", 0.8319, 0.0004, 0.0142], ["C", 0.6657, 0.1651, 0.0139], ["C", 0.8355, 0.497, 0.0141], ["C", 0.0018, 0.8357, 0.0144], ["C", 0.0011, 0.3306, 0.0131], ["Si", 0.166, 0.6668, 0.0544], ["Si", 0.333, 0.9998, 0.0549], ["Si", 0.1667, 0.1668, 0.0549], ["Si", 0.3329, 0.4991, 0.0553], ["Si", 0.4994, 0.8333, 0.055], ["Si", 0.4998, 0.3319, 0.0552], ["Si", 0.6669, 0.6668, 0.0549], ["Si", 0.8331, 0.0003, 0.0554], ["Si", 0.6664, 0.1665, 0.055], ["Si", 0.834, 0.499, 0.055], ["Si", 0.0009, 0.834, 0.0552], ["Si", 0.0002, 0.3327, 0.0546], ["C", 0.1667, 0.5, 0.0688], ["C", 0.3333, 0.8333, 0.0688], ["C", 0.1667, 1.0, 0.0688], ["C", 0.3333, 0.3333, 0.0688], ["C", 0.5, 0.6667, 0.0688], ["C", 0.5, 0.1667, 0.0688], ["C", 0.6667, 0.5, 0.0688], ["C", 0.8333, 0.8333, 0.0688], ["C", 0.6667, 1.0, 0.0688], ["C", 0.8333, 0.3333, 0.0688], ["C", 0.0, 0.6667, 0.0688], ["C", 0.0, 0.1667, 0.0688], ["Si", 0.1667, 0.5, 0.1102], ["Si", 0.3333, 0.8333, 0.1102], ["Si", 0.1667, 1.0, 0.1102], ["Si", 0.3333, 0.3333, 0.1102], ["Si", 0.5, 0.6667, 0.1102], ["Si", 0.5, 0.1667, 0.1102], ["Si", 0.6667, 0.5, 0.1102], ["Si", 0.8333, 0.8333, 0.1102], ["Si", 0.6667, 1.0, 0.1102], ["Si", 0.8333, 0.3333, 0.1102], ["Si", 0.0, 0.6667, 0.1102], ["Si", 0.0, 0.1667, 0.1102], ["C", 0.1667, 0.6667, 0.124], ["C", 0.3333, 0.0, 0.124], ["C", 0.1667, 0.1667, 0.124], ["C", 0.3333, 0.5, 0.124], ["C", 0.5, 0.8333, 0.124], ["C", 0.5, 0.3333, 0.124], ["C", 0.6667, 0.6667, 0.124], ["C", 0.8333, 0.0, 0.124], ["C", 0.6667, 0.1667, 0.124], ["C", 0.8333, 0.5, 0.124], ["C", 0.0, 0.8333, 0.124], ["C", 0.0, 0.3333, 0.124], ["Si", 0.1667, 0.6667, 0.1654], ["Si", 0.3333, 0.0, 0.1654], ["Si", 0.1667, 0.1667, 0.1654], ["Si", 0.3333, 0.5, 0.1654], ["Si", 0.5, 0.8333, 0.1654], ["Si", 0.5, 0.3333, 0.1654], ["Si", 0.6667, 0.6667, 0.1654], ["Si", 0.8333, 0.0, 0.1654], ["Si", 0.6667, 0.1667, 0.1654], ["Si", 0.8333, 0.5, 0.1654], ["Si", 0.0, 0.8333, 0.1654], ["Si", 0.0, 0.3333, 0.1654], ["C", 1.0, 0.5, 0.179], ["C", 0.1667, 0.8333, 0.179], ["C", 0.0, 0.0, 0.179], ["C", 0.1667, 0.3333, 0.179], ["C", 0.3333, 0.6667, 0.179], ["C", 0.3333, 0.1667, 0.179], ["C", 0.5, 0.5, 0.179], ["C", 0.6667, 0.8333, 0.179], ["C", 0.5, 1.0, 0.179], ["C", 0.6667, 0.3333, 0.179], ["C", 0.8333, 0.6667, 0.179], ["C", 0.8333, 0.1667, 0.179], ["Si", 1.0, 0.5, 0.2205], ["Si", 0.1667, 0.8333, 0.2205], ["Si", 0.0, 0.0, 0.2205], ["Si", 0.1667, 0.3333, 0.2205], ["Si", 0.3333, 0.6667, 0.2205], ["Si", 0.3333, 0.1667, 0.2205], ["Si", 0.5, 0.5, 0.2205], ["Si", 0.6667, 0.8333, 0.2205], ["Si", 0.5, 1.0, 0.2205], ["Si", 0.6667, 0.3333, 0.2205], ["Si", 0.8333, 0.6667, 0.2205], ["Si", 0.8333, 0.1667, 0.2205], ["C", 0.1667, 0.6667, 0.2343], ["C", 0.3333, 0.0, 0.2343], ["C", 0.1667, 0.1667, 0.2343], ["C", 0.3333, 0.5, 0.2343], ["C", 0.5, 0.8333, 0.2343], ["C", 0.5, 0.3333, 0.2343], ["C", 0.6667, 0.6667, 0.2343], ["C", 0.8333, 0.0, 0.2343], ["C", 0.6667, 0.1667, 0.2343], ["C", 0.8333, 0.5, 0.2343], ["C", 0.0, 0.8333, 0.2343], ["C", 0.0, 0.3333, 0.2343], ["H", 0.1667, 0.6667, 0.2577], ["H", 0.3333, 0.0, 0.2577], ["H", 0.1667, 0.1667, 0.2577], ["H", 0.3333, 0.5, 0.2577], ["H", 0.5, 0.8333, 0.2577], ["H", 0.5, 0.3333, 0.2577], ["H", 0.6667, 0.6667, 0.2577], ["H", 0.8333, 0.0, 0.2577], ["H", 0.6667, 0.1667, 0.2577], ["H", 0.8333, 0.5, 0.2577], ["H", 0.0, 0.8333, 0.2577], ["H", 0.0, 0.3333, 0.2577], ["O", 0.0167, 0.379, 0.7976], ["O", 0.5488, 0.5855, 0.762], ["Ga", 0.8205, 0.0183, 0.9369], ["O", 0.1897, 0.4743, 0.8769], ["Lu", 0.4483, 0.8262, 0.936], ["O", 0.3023, 0.1879, 0.6969], ["O", 0.5761, 0.8174, 0.6873], ["Ga", 0.3331, 0.5966, 0.8512], ["O", 0.6653, 0.3293, 0.6348], ["O", 0.6701, 0.3783, 0.7441], ["Lu", 0.9417, 0.0273, 0.8271], ["O", 0.0072, 0.017, 0.6957], ["O", 0.9508, 0.1984, 0.9163], ["O", 0.1648, 0.8516, 0.6872], ["Lu", 0.6651, 0.8034, 0.7817], ["O", 0.5517, 0.1116, 0.6905], ["O", 0.8228, 0.0467, 0.7873], ["Lu", 0.9871, 0.7924, 0.7785], ["O", 0.1867, 0.3444, 0.9623], ["Ga", 0.157, 0.0854, 0.7243], ["Ga", 0.9503, 0.2168, 0.771], ["O", 0.8326, 0.859, 0.9194], ["O", 0.6442, 0.9584, 0.9113], ["Lu", 0.2781, 0.1401, 0.821], ["Lu", 0.6449, 0.3931, 0.7881], ["O", 0.8155, 0.1203, 0.6943], ["Ga", 0.7365, 0.4156, 0.8855], ["O", 0.4871, 0.6398, 0.92], ["O", 0.3378, 0.1856, 0.6364], ["Lu", 0.9844, 0.8484, 0.6641], ["O", 0.5811, 0.9622, 0.8545], ["O", 0.8558, 0.6669, 0.9663], ["O", 0.9722, 0.6599, 0.7388], ["O", 0.8501, 0.1665, 0.8385], ["Ga", 0.6656, 0.0601, 0.8191], ["O", 0.0044, 0.481, 0.9633], ["O", 0.6525, 0.4999, 0.8576], ["Ga", 0.3825, 0.4634, 0.781], ["O", 0.2484, 0.707, 0.8436], ["O", 0.6888, 0.2414, 0.8084], ["Lu", 0.3566, 0.0528, 0.6693], ["O", 0.8386, 0.6576, 0.6354], ["O", 0.9684, 0.7417, 0.8691], ["O", 0.6008, 0.8599, 0.7429], ["Ga", 0.3411, 0.8457, 0.8146], ["O", 0.1001, 0.2012, 0.7479], ["Ga", 0.9124, 0.331, 0.938], ["O", 0.4906, 0.5418, 0.6946], ["O", 0.3322, 0.6668, 0.6366], ["Lu", 0.7587, 0.593, 0.7248], ["O", 0.6732, 0.835, 0.6355], ["Lu", 0.7371, 0.2705, 0.7138], ["Lu", 0.4383, 0.6752, 0.7231], ["Ga", 0.9612, 0.885, 0.8906], ["O", 0.9944, 0.0091, 0.9648], ["O", 0.1341, 0.0312, 0.9074], ["O", 0.1704, 0.3286, 0.6355], ["Lu", 0.6396, 0.0096, 0.6626], ["O", 0.3614, 0.0081, 0.8344], ["O", 0.4146, 0.323, 0.7949], ["Ga", 0.1183, 0.3675, 0.7278], ["O", 0.4904, 0.9962, 0.964], ["O", 0.1981, 0.7377, 0.7856], ["O", 0.4747, 0.9966, 0.6349], ["Ga", 0.8217, 0.6437, 0.8384], ["O", 0.8272, 0.8042, 0.7504], ["O", 0.5228, 0.8935, 0.8001], ["O", 0.3626, 0.3675, 0.9081], ["O", 0.8447, 0.9267, 0.8665], ["Ga", 0.6048, 0.6823, 0.6646], ["O", 0.5248, 0.6739, 0.8633], ["Ga", 0.1762, 0.5573, 0.789], ["O", 0.0946, 0.9991, 0.8005], ["Lu", 0.6976, 0.6754, 0.9443], ["O", 0.933, 0.3188, 0.7402], ["O", 0.669, 0.3292, 0.9643], ["O", 0.5135, 0.5193, 0.6367], ["Lu", 0.9968, 0.1785, 0.6649], ["O", 0.8925, 0.478, 0.8529], ["Ga", 0.8147, 0.483, 0.6513], ["O", 0.1577, 0.3746, 0.6898], ["Ga", 0.1467, 0.9989, 0.9471], ["O", 0.2538, 0.4994, 0.7556], ["Ga", 0.5282, 0.5325, 0.889], ["O", 0.1651, 0.8518, 0.9631], ["O", 0.9943, 0.5071, 0.637], ["Ga", 0.6597, 0.8752, 0.8773], ["O", 0.2468, 0.6846, 0.7109], ["Lu", 0.3431, 0.3645, 0.6678], ["O", 0.8417, 0.5754, 0.801], ["O", 0.1598, 0.8301, 0.6354], ["Ga", 0.8772, 0.3433, 0.8274], ["Ga", 0.1551, 0.7834, 0.7256], ["O", 0.8149, 0.4712, 0.6904], ["O", 0.1461, 0.171, 0.85], ["Lu", 0.5089, 0.2951, 0.9353], ["Lu", 0.7815, 0.9177, 0.7152], ["O", 0.779, 0.7383, 0.6875], ["O", 0.3035, 0.8181, 0.9016], ["O", 0.8237, 0.1612, 0.9639], ["O", 0.1749, 0.9476, 0.745], ["Lu", 0.1809, 0.6663, 0.6639], ["O", 0.8986, 0.4427, 0.9077], ["O", 0.3364, 0.6457, 0.9649], ["O", 0.5695, 0.2291, 0.894], ["O", 0.8136, 0.792, 0.8149], ["Lu", 0.1422, 0.2556, 0.8917], ["Lu", 0.445, 0.01, 0.8781], ["O", 0.321, 0.158, 0.9631], ["O", 0.3242, 0.5449, 0.8107], ["O", 0.8285, 0.1587, 0.6353], ["O", 0.6605, 0.5074, 0.9127], ["Lu", 0.0924, 0.6224, 0.8828], ["Ga", 0.3487, 0.4911, 0.9444], ["O", 0.6696, 0.85, 0.9644], ["O", 0.9999, 0.0101, 0.6353], ["O", 0.499, 0.4814, 0.9651]]}, "definitions": "The barrier for holes is the channel's valence edge less the insulator's, and that for electrons is the insulator's conduction edge less the channel's. By our own rule, the glass's valence edge passes over one filled level for every 20 anions, which in oxides usually puts it 0.2 to 0.7 eV under the highest, and with nitrogen can put it further. Its conduction edge passes over up to as many empty levels that are spread over fewer than ten atoms.", "run_times": ["r²SCAN and HSE06 on the channel's crystal (8 atoms): 8 s on 16 vCPUs (Intel Xeon).", "melt, quench and vibrations of the glass with PET-MAD, 6 runs (110 atoms): 928 to 1,923 s each on 4 vCPUs (Intel Xeon).", "r²SCAN relaxation of the glass in the DFT code, 6 runs (110 atoms): 192 to 613 s each on 16 vCPUs (AMD EPYC, Intel Xeon).", "levels of the glass in the DFT code, once with HSE06 and twice with dielectric-dependent PBE0, 6 runs (110 atoms): 527 to 960 s each on 16 vCPUs (AMD EPYC, Intel Xeon).", "melt and quench of the insulator on the channel with PET-MAD, 10 runs (285 atoms): 599 to 1,773 s each on 16 vCPUs (AMD EPYC, Intel Xeon).", "r²SCAN relaxation of the stack in the DFT code, 10 runs (381 atoms): 177 to 664 s each on 16 vCPUs (AMD EPYC, Intel Xeon)."]}